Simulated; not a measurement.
{"formula": "NaMnF3", "space_group": "Pnma", "property": "the elastic constants, and the bulk, shear and Young's moduli", "method": {"name": "small strains, starting from the crystal as relaxed in vdW-DF-cx", "program": "VASP 6.6.1", "run_in": "vdW-DF-cx", "as_run": ["VASP strained the relaxed crystal, in vdW-DF-cx."], "in_general": "The cell is strained slightly along each independent direction, its atoms are relaxed, and the elastic constants are read from the stresses, in the ground state's own method and magnetic order. The moduli are Hill's means for a dense polycrystal at 0 K. They say how a perfect crystal gives at first, and nothing of when it yields or breaks. Our DFT code, VASP or ABINIT gives the forces and stresses, and our own scripts fit the constants to them. Outside our DFT code they also relax the atoms, and they correct VASP's stress for its cutoff."}, "notes": ["VASP strained the relaxed crystal, in vdW-DF-cx."], "structure": {"cell": {"a": 5.784, "b": 8.009, "c": 5.541}, "sites": [["Na", "4c", 0.0597, 0.25, 0.5172], ["Mn", "4a", 0, 0, 0], ["F", "4c", 0.4505, 0.25, 0.3839], ["F", "8d", 0.1974, 0.561, 0.3072]], "relaxed_in": "vdW-DF-cx", "starting_structure": "a measured one from the Crystallography Open Database"}, "values": {"bulk_modulus_in_GPa": 61, "shear_modulus_in_GPa": 26, "Young's_modulus_in_GPa": 69}, "notes_on_the_results": {"notes": ["Elastic constants in GPa (atoms relaxed under strains of about 1%, x along a and y in the plane of a and b): C₁₁ = 111, C₁₂ = 41.5, C₁₃ = 49.9, C₂₂ = 97.4, C₂₃ = 37.3, C₃₃ = 87.1, C₄₄ = 21.2, C₅₅ = 28.7, C₆₆ = 26.6.", "A polycrystal, by Hill's mean: bulk modulus 60.9 GPa, shear modulus 26.1 GPa, Young's modulus 68.6 GPa, Poisson's ratio 0.31."]}, "run_times": {"this_calculation": ["The learned potential PET-OMat, finite-difference Hessian to precondition DFT's relaxation, 7 runs (20 atoms): 11 to 13 s each on 4 vCPUs (AMD EPYC), summing to 88 s.", "VASP, vdW-DF-cx relaxation in a fixed cell for the elastic constants, 7 runs (20 atoms, 72 k-points, spin-polarised): from 4.5 min (2 steps) to 21 min (4 steps) on 32 vCPUs, summing to 81 min.", "Together these used 43 vCPU-hours."]}}